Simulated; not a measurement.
{"formula": "CaBiCrO5", "space_group": "P2_1/c", "property": "relaxed structure and formation energy", "method": {"name": "r²SCAN+U (U = 1 eV on Cr)", "program": "dft", "known_error": "On oxides and halides with a U in our tests, it missed measured formation enthalpies by 0.03 eV per atom and volumes by 1% on average. Its competing phases and elements may have used any of our builds. Put on one zero, their energies agreed within 0.13 meV per atom in nine of ten, but about one magnetic run in fifty ended in another state."}, "notes": ["A learned potential took the relaxation's first steps, and DFT finished it. No distortion of lower symmetry was looked for, except any that an order of spins or orbitals brings, so the crystal may be unstable against one.", "The values with spin–orbit coupling rest on a further run, with no atom moved and the spins started along c. All the others leave it out. In our tests on four compounds of Pb, formation energies lay 0.12 eV per atom below measured enthalpies on average without the coupling, and 0.03 below with it.", "The hull is built from a list of measured and predicted phases of these elements, in the same method. Most of those were relaxed by a learned potential and then loosely by DFT, which in a few left the potential's cell as it was.", "The energies of the metals with a U, and of O₂, F₂ and Cl₂, each have a shift that is fitted to measured formation enthalpies.", "A label such as O1 counts that element's sites, in the structure's order.", "The formation energy is relative to fcc Ca, rhombohedral Bi, Cr's fitted energy and O₂'s fitted energy.", "r²SCAN+U can choose the wrong magnetic order, or give one to a crystal that really has none."], "caution": "Some of these results are doubtful; see the notes after them.", "structure": {"cell": {"a": 5.691, "b": 11.777, "c": 8.041, "beta": 109.51}, "sites": [["Ca", "4e", 0.0473, 0.092, 0.1887], ["Bi", "4e", 0.4606, 0.093, 0.8289], ["Cr", "4e", 0.3286, 0.6448, 0.0226], ["O", "4e", 0.1931, 0.7254, 0.5064], ["O", "4e", 0.2547, 0.5588, 0.1722], ["O", "4e", 0.2492, 0.5757, 0.8262], ["O", "4e", 0.273, 0.0229, 0.0134], ["O", "4e", 0.3676, 0.178, 0.4074]], "relaxed_in": "r²SCAN+U (U = 1 eV on Cr)", "before_relaxation": {"source": "a calculated one from the Alexandria database", "space_group": "P2_1/c", "cell": {"a": 5.812, "b": 11.85, "c": 8.206, "beta": 109.45}, "sites": [["Ca", "4e", 0.0454, 0.0891, 0.1881], ["Bi", "4e", 0.4667, 0.0941, 0.8329], ["Cr", "4e", 0.3322, 0.6449, 0.0278], ["O", "4e", 0.193, 0.7241, 0.5025], ["O", "4e", 0.2509, 0.5575, 0.1725], ["O", "4e", 0.2624, 0.5755, 0.8316], ["O", "4e", 0.2702, 0.0248, 0.0122], ["O", "4e", 0.3677, 0.1819, 0.3866]]}}, "values": {"formation_energy_eV_per_atom": -2.143, "energy_above_hull_meV_per_atom": 52, "band_gap_eV": 0.54, "gap_is_direct": false, "least_direct_gap_eV": 0.6, "density_g_per_cm3": 4.98, "volume_Å3_per_atom": 15.87, "magnetic_order": "ferromagnetic", "kind_of_order_is_decided_in_this_method": false, "net_moment_μB_per_formula_unit": 1.0, "formation_energy_with_spin_orbit_eV_per_atom": -2.088, "band_gap_with_spin_orbit_eV": 0.52, "dimensions_of_bonding": 3, "is_polar": false, "nearest_neighbours_Å": {"Cr–O": 1.68, "Bi–O": 2.12, "Ca–O": 2.3}, "neighbours": {"Ca": "6 O at 2.30 to 2.41 Å [CaO₆ octahedron, angles 73 to 111°]", "Bi": "6 O (5 at 2.12 to 2.51 and 1 at 2.86 Å) [1 more O at 3.40 Å]", "Cr": "4 O (1 at 1.68, 2 at 1.70 and 1 at 1.73 Å) [CrO₄ tetrahedron, angles 102 to 113°]", "O1, O2 and O3": "1 Cr at 1.70 to 1.73 Å, 1 Ca at 2.32 to 2.38 Å and 1 Bi at 2.27 to 2.51 Å", "O4": "2 Bi at 2.12 and 2.25 Å and 2 Ca at 2.35 and 2.41 Å", "O5": "1 Cr at 1.68 Å, 1 Ca at 2.30 Å and 1 Bi at 2.86 Å"}, "shortest_distances_of_other_pairs_Å": {"Bi–Cr": 3.38, "Bi–Bi": 3.43, "Ca–Bi": 3.58, "Ca–Cr": 3.59, "Ca–Ca": 3.62}, "lowest_mixture_of_other_formulas": [{"formula": "CaCrO4", "space_group": "I4_1/amd", "share_of_atoms": 0.469, "formation_energy_eV_per_atom": -2.456, "structure_is_from": "the Materials Project"}, {"formula": "Bi14CrO24", "space_group": "P1", "share_of_atoms": 0.203, "formation_energy_eV_per_atom": -1.435, "structure_is_from": "the Materials Project"}, {"formula": "CaBi2O4", "space_group": "C2/c", "share_of_atoms": 0.182, "formation_energy_eV_per_atom": -1.959, "structure_is_from": "the Materials Project"}, {"formula": "CaCr2O4", "space_group": "Pnma", "share_of_atoms": 0.146, "formation_energy_eV_per_atom": -2.708, "structure_is_from": "the Materials Project"}], "energy_above_that_mixture_meV_per_atom": 52}, "notes_on_the_results": {"notes": ["Through its 6 O, Ca shares edges with 1 Ca and 3 Bi, and corners with 2 Bi and 4 Cr. Through its 6 O, Bi shares edges with 3 Ca, 1 Bi and 1 Cr, and corners with 2 Ca and 2 Cr. Through its 4 O, Cr shares an edge with 1 Bi, and corners with 4 Ca and 2 Bi.", "No other structure of this formula was found to lie lower.", "The magnetic order is undecided, since the lowest states are too close to rank with confidence.", "The gap depends on the order: in r²SCAN+U and on the same k-points, another state, with opposed spins and no net moment, has a gap that is 0.07 eV wider.", "Occupations of the d shells' natural orbitals, out of 1 for each spin, with U = 1 eV on Cr: Cr, majority 0.95, 0.45, 0.43, 0.41, 0.37 and minority 0.38, 0.37, 0.35, 0.33, 0.26.", "The electrons with a U may settle in several states, and this is the lowest that a search found in this cell.", "The band gap is indirect, from the zone-boundary point k = (0.5, 0, 0) to a point near k = (0.29, 0, −0.38). Both edges of the gap belong to the majority spin. The least direct gap within one spin lies at a point near k = (0.28, 0, −0.23). Here k is in the reciprocal axes of the conventional cell.", "Spin–orbit coupling changes the gap by at most a third, and on average narrows the direct gaps by under a third of the least one, so the bands are taken not to be inverted by it. Its band edges weren't searched for again with spin–orbit coupling, so its gap with that may be too wide.", "In our tests on oxides of tetravalent or pentavalent Cr, so narrow a gap in r²SCAN with a U was typically a quarter of HSE06's. So it may be several times too narrow, though the only one that we could set against measurement was too wide."]}, "run_times": {"relaxation_and_ground_state": ["The learned potential PET-OMat, first guess at the structure, which DFT may not use (32 atoms): 22 s on 4 vCPUs (AMD EPYC).", "r²SCAN+U single point, 22 runs: from 11 s (32 atoms, 40 k-points, light settings) to 78 s (64 atoms, 54 k-points, spin-polarised) on 16 vCPUs, summing to 13 min.", "r²SCAN+U single point, 2 runs (32 atoms, 12 k-points, spin-polarised, light settings): 27 to 30 s each on 4 vCPUs (AMD EPYC).", "r²SCAN+U search for the lowest filling of the orbitals, 2 runs (32 atoms, 6 k-points, spin-polarised, light settings): 35 s to 3.7 min each on 4 vCPUs (AMD EPYC).", "r²SCAN+U relaxation (32 atoms, 40 k-points, spin-polarised, 8 steps): 65 s on 16 vCPUs (AMD EPYC).", "r²SCAN+U single point with band energies, 4 runs (32 atoms, spin-polarised): from 30 s (36 k-points, bands at 21 k-points) to 91 s (108 k-points, bands at 100 k-points) on 16 vCPUs (AMD EPYC), summing to 4.2 min.", "r²SCAN+U+SOC single point with band energies (32 atoms, 36 k-points, bands at 21 k-points): 98 s on 16 vCPUs (AMD EPYC).", "Together these used 5.6 vCPU-hours."]}}